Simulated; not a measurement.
{"formula": "TiMnRuGa", "space_group": "F-43m", "property": "orbital make-up of the electronic states", "method": {"name": "r²SCAN, with Löwdin's projections of the states", "program": "our DFT code", "known_error": "In our tests on 61 crystals, our DFT code and VASP agreed within 0.05 eV on a centre and 1 point on a share nine times in ten, but another choice of orbitals often changes a share by 10 to 60% of itself, and typically moves a centre by 0.1 eV, or by 0.3 for an early metal's d and 0.7 for a metal's p."}, "notes": ["Our DFT code projects the states on free atoms' orbitals, made orthogonal by Löwdin's method, and our own script averages over energy, so counts and shares are approximate.", "A shell's centre is the mean energy of the middle 80% of its filled states, over all its element's atoms, and its marks are the means around their 10% and 90% points. Its count includes its share of the bonds, so a formally empty shell has one too.", "Energies are from the Fermi level, and states are counted down to −12 eV, or −17 for Ti 3d, Ga 4s and Ga 4p. A shell may have gaps between its marks, so its centre is a mean and needn't be a level. Weight in a distant band can pull a mark far out, and the centre too.", "Densities of states are of both spins, and are converged to about 5%, except beside narrow peaks and in dips. Those at the Fermi level are averaged over about 0.1 eV, so beside a steep edge they take in its tail.", "The rest of the states lies in shells that aren't named, such as most elements' outer s, or in no orbital, as between the atoms. Most metals' empty p shells aren't projected on, so their neighbours' counts and shares take in part of that weight.", "The remaining notes are on the crystal's structure and ground state.", "r²SCAN can give a metal moments that are too large, or that the real one lacks, and can choose the wrong order."], "caution": "The crystal's structure or ground state is in some doubt; see the notes after the results.", "values": {"filled_shells": {"Ti 3d": {"electrons_per_atom": 2.9, "centre_eV": -2.28, "lower_mark_eV": -4.9, "upper_mark_eV": -0.5}, "Mn 3d": {"electrons_per_atom": 5.7, "centre_eV": -3.08, "lower_mark_eV": -4.5, "upper_mark_eV": -1.0}, "Ru 4d": {"electrons_per_atom": 7.5, "centre_eV": -2.74, "lower_mark_eV": -4.7, "upper_mark_eV": -1.4}, "Ga 4s": {"electrons_per_atom": 1.2, "centre_eV": -7.74, "lower_mark_eV": -9.0, "upper_mark_eV": -3.2}, "Ga 4p": {"electrons_per_atom": 2.6, "centre_eV": -3.63, "lower_mark_eV": -5.6, "upper_mark_eV": -1.1}}, "states_at_the_fermi_level_per_eV_per_atom": 0.45, "mean_states_per_eV_per_atom_in_ranges_from_the_fermi_level": {"−1.5 to 0 eV": 0.55, "−0.3 to 0 eV": 0.63, "0 to 0.3 eV": 0.73, "0 to 1.5 eV": 0.71}, "shares_at_the_fermi_level_percent": {"Mn 3d": 38, "Ti 3d": 29, "Ru 4d": 19, "Ga 4p": 8, "Ga 4s": 1, "the rest": 6}, "states_at_the_fermi_level_per_eV_per_atom_of_its_element": {"Ti 3d": 0.53, "Mn 3d": 0.68, "Ru 4d": 0.34, "Ga 4s": 0.014, "Ga 4p": 0.14}}, "structure": {"cell": {"a": 6.074}, "sites": [["Ti", "4a", 0, 0, 0], ["Mn", "4c", 0.25, 0.25, 0.25], ["Ru", "4d", 0.75, 0.75, 0.75], ["Ga", "4b", 0.5, 0.5, 0.5]], "relaxed_in": "r²SCAN", "starting_structure": "a calculated one from the Open Quantum Materials Database"}, "ground_state": {"method": "r²SCAN", "program": "our DFT code", "energy_above_hull_meV_per_atom": 49, "magnetic_order": "antiferromagnetic"}, "notes_on_the_results": {"notes": ["Within 1.5 eV of the Fermi level the density of states, per eV and atom and averaged over about 0.1 eV, is highest (1.10) at +0.35 eV. It stays above half of that from +0.08 to +1.13 eV. Within 1.5 eV of the Fermi level it is lowest (0.13) at −0.55 eV.", "The remaining notes are on the crystal's structure and ground state.", "In its magnetic order, a distortion shifts atoms by up to 0.02 Å, which is averaged out in the structure that is given."]}, "run_times": {"this_property": ["Our DFT code, r²SCAN single point with density of states (16 atoms, 10×10×10 k-mesh, 18×18×18 k-mesh for the density of states, spin-polarised): 5.9 min on 16 vCPUs (AMD EPYC)."]}}